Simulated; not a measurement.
{"formula": "Rb2ScNpTe4", "space_group": "P2/m", "property": "band gap", "method": {"name": "HSE06, without phonons or spin–orbit coupling", "program": "dft", "known_error": "We have no test on such magnets, and in our tests on four magnetic dioxides of actinides HSE06 missed the measured gap by 0.3 eV on average."}, "notes": ["Whether the gap is direct is judged in the zone of the magnetic cell, which is twice as large as the crystal's primitive cell and folds its bands.", "Spin–orbit coupling, which is left out, splits the 5f bands of neptunium, and may change this gap markedly.", "The remaining notes are on the crystal's structure and ground state.", "A partly filled 5f shell has several states in r²SCAN, and a calculation can end in one that is up to 0.1 eV per atom above the lowest, with another gap and another ranking of the magnetic orders.", "The ground state's moments on neptunium are the spins alone, without the orbital moments that spin–orbit coupling brings. The real moments on neptunium, and their order, may be quite different, or they may vanish.", "r²SCAN+rVV10 can choose the wrong magnetic order, or give one to a crystal that really has none."], "caution": "Some of these results are doubtful; see the notes after them.", "structure": {"cell": {"a": 7.727, "b": 4.456, "c": 8.809, "beta": 106.99}, "sites": [["Rb", "1a", 0, 0, 0], ["Rb", "1e", 0.5, 0.5, 0], ["Sc", "1f", 0, 0.5, 0.5], ["Np", "1g", 0.5, 0, 0.5], ["Te", "2m", 0.2168, 0, 0.6951], ["Te", "2n", 0.2501, 0.5, 0.2979]], "relaxed_in": "r²SCAN+rVV10", "starting_structure": "a calculated one from the Alexandria database"}, "values": {"band_gap_eV": 1.4, "gap_type": "direct", "least_direct_gap_eV": 1.4, "band_gap_with_spin_orbit_eV": null}, "ground_state": {"method": "r²SCAN+rVV10", "program": "dft", "energy_above_hull_meV_per_atom": 18, "band_gap_eV": 0.67, "band_gap_with_spin_orbit_eV": 0.45, "magnetic_order": "antiferromagnetic", "kind_of_order_is_decided_in_this_method": false}, "notes_on_the_results": {"notes": ["HSE06's state is the lower of two that were found with the d or f orbitals filled differently, by 6 meV per atom.", "HSE06 with spin–orbit coupling isn't set up here for magnets. The change that the coupling makes in r²SCAN+rVV10 would leave a gap of 1.18 eV, but what it does to this partly filled shell there needn't hold in HSE06.", "The remaining notes are on the crystal's structure and ground state.", "A run with spin–orbit coupling can settle in several states, so it was started both afresh and from the saved density of a run without the coupling. The start from the density gives the values with the coupling, since it ended 172 meV per Np atom below the fresh start, which had a gap of 0.21 eV. These starts can't rule out a still lower state. Each run that read the density was on the DFT code, and its time includes a repeat of the run that saved it.", "The magnetic order is undecided, since the states that were compared may fill their orbitals differently."]}, "run_times": {"this_property": ["HSE06 single point with band energies, 2 runs (16 atoms, 18 k-points, bands at 6 k-points, spin-polarised): 20 to 26 min each on 32 vCPUs (Intel Xeon).", "PBEsol+U single point, 3 runs (16 atoms, 6 k-points, spin-polarised): 20 s to 7.3 min each on 4 vCPUs (Intel Xeon), summing to 9.3 min.", "PBEsol+U search for the lowest filling of the orbitals (16 atoms, 6 k-points, spin-polarised, light settings): 3.7 min on 4 vCPUs (Intel Xeon).", "Together these used 26 vCPU-hours."]}}